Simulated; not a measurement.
{"subject": "Segregation of Ru in place of Ni to the (110) twin boundary of NiSi (MnP type)", "series": ["Guests in place of Ni at the (110) twin boundary of NiSi (MnP type), in which the guest changes", "Ru in place of Ni at the grain boundaries of NiSi (MnP type), in which the boundary changes"], "method": "Plane-wave PAW r²SCAN, at a cutoff of 480 eV, with no spin–orbit coupling, zero-point energy or entropy. The periodic cell has 144 sites and one guest for every 0.68 nm² of the boundary, 8.3 Å from its images. Its size is fixed, and its second boundary, whose atoms are held, is 12.5 Å away. The learned potential PET-MAD proposed forms at the boundary from 42 starts. r²SCAN relaxed 5 of those forms, mostly the likeliest to be lowest. The perfect crystal, in a cell of 96 sites, was searched likewise. Throughout, the perfect crystal included, the guest replaces one Ni atom. It may prefer another sort of site, which isn't compared here. A guest beside a vacancy wasn't tried, and a large one may lie lower there. Relaxations ran to 0.015 eV/Å, looser than the program's default, on 6 k-points with a Gaussian smearing of 0.25 eV. Each energy is a single point on 36 k-points, at a smearing of 0.15 eV, with a search for lower electronic states, extrapolated to no smearing. In those the program solves a few k-points and interpolates to the rest, which isn't its default, and the search's trials take a coarser mesh. The other cells' meshes are about as dense. The other methods are such single points on r²SCAN's lowest structures, scaled to their own volume of NiSi: PBEsol (360 eV, lengths × 0.9978) and RPBE (360 eV, lengths × 1.0162). Neighbours are an element's atoms up to 1.25 times as far as its nearest. A segregation energy is a form's energy less that of the guest's lowest form in the perfect crystal, so a negative one means that the boundary binds it. Whether the guest would dissolve or precipitate isn't tested.", "known_errors": "In our tests on 6 cases in conducting compounds, twice the area moved the lowest segregation energy by 0.03 eV on average (3% of the mean size, and at most 0.05 eV), and the change in the work of separation by 0.02 eV on average (2% of the mean size, and at most 0.03 eV). Harder searches on other potentials found a form over 0.05 eV lower, in the bulk or at the boundary, in 1 of 20 random cases, and on the faces in 1 of 20. The wider cells were of NiAl, RuAl and TiN, the searches were in those, ZrN and TaN, and neither had a silicide or an antisite.", "lab_check": "Too few measurements could be compared to pass or fail our segregation energies in conducting compounds. Against the only one, a loosely measured free energy in NiAl, r²SCAN bound the guest too strongly, by 438% of the measured size.", "clean_boundary": {"method": "r²SCAN", "crystal": "MnP type", "disorientation_deg": 66.63, "energy_J_m2": 0.647, "excess_volume_A": -0.05, "work_of_separation_J_m2": 3.24, "roomiest_hole_radius_A": 1.94, "roomiest_hole_radius_in_the_bulk_A": 1.93, "repeat_in_coincidence_cells": 1, "found_by": "A search of 999 trials on interatomic potentials, ranked by the learned PET-MAD, varied the grains' slide, the boundary's number of atoms and its repeat, at the crystal's composition. r²SCAN relaxed the lowest candidates, and this is the lowest of those that ended soundly, or the simplest that ties with it."}, "in_the_perfect_crystal": [{"form": "in place of Ni", "r²SCAN": {"site_without_the_guest": {"neighbours": "6 Si at a mean 2.34 Å and 4 Ni at a mean 2.67 Å", "Voronoi_volume_A3": 11.5}, "guest_to_neighbours_A": {"Si": [2.31, 2.35, 2.35, 2.4, 2.41, 2.41], "Ni": [2.68, 2.7, 2.75, 2.75, 3.35]}, "guest_Voronoi_volume_A3": 12.0, "largest_move_of_the_host_A": 0.07, "guest_Bader_charge_e": -1.09}}], "at_the_boundary": [{"form": "in place of Ni, 1.3 Å from the plane", "such_places_per_nm2": 5.88, "r²SCAN": {"site_without_the_guest": {"neighbours": "6 Si at a mean 2.38 Å and 5 Ni at a mean 2.66 Å", "Voronoi_volume_A3": 11.4}, "guest_to_neighbours_A": {"Si": [2.34, 2.35, 2.38, 2.4, 2.42, 2.55], "Ni": [2.66, 2.7, 2.71, 2.73, 2.77]}, "guest_Voronoi_volume_A3": 12.0, "largest_move_of_the_host_A": 0.11, "guest_Bader_charge_e": -0.96, "segregation_energy_eV": -0.13}}, {"form": "in place of Ni, 1.3 Å from the plane (the roomiest site)", "such_places_per_nm2": 5.88, "r²SCAN": {"site_without_the_guest": {"neighbours": "6 Si at a mean 2.39 Å and 5 Ni at a mean 2.69 Å", "Voronoi_volume_A3": 11.8}, "guest_to_neighbours_A": {"Si": [2.36, 2.37, 2.37, 2.38, 2.47, 2.53], "Ni": [2.69, 2.69, 2.7, 2.77, 2.87]}, "guest_Voronoi_volume_A3": 12.2, "largest_move_of_the_host_A": 0.09, "guest_Bader_charge_e": -0.93, "segregation_energy_eV": -0.1}}, {"form": "in place of Ni, 2.7 Å from the plane", "such_places_per_nm2": 5.88, "r²SCAN": {"site_without_the_guest": {"neighbours": "6 Si at a mean 2.34 Å and 5 Ni at a mean 2.81 Å", "Voronoi_volume_A3": 11.6}, "guest_to_neighbours_A": {"Si": [2.31, 2.33, 2.37, 2.4, 2.42, 2.45], "Ni": [2.71, 2.72, 2.76, 2.8, 3.18]}, "guest_Voronoi_volume_A3": 12.2, "largest_move_of_the_host_A": 0.09, "guest_Bader_charge_e": -1.04, "segregation_energy_eV": 0.0}}, {"form": "in place of Ni, on the plane (the tightest site)", "such_places_per_nm2": 5.88, "r²SCAN": {"site_without_the_guest": {"neighbours": "6 Si at a mean 2.32 Å and 5 Ni at a mean 2.78 Å", "Voronoi_volume_A3": 11.2}, "guest_to_neighbours_A": {"Si": [2.35, 2.35, 2.35, 2.38, 2.38, 2.43], "Ni": [2.66, 2.7, 2.71, 2.79, 3.18]}, "guest_Voronoi_volume_A3": 11.9, "largest_move_of_the_host_A": 0.08, "guest_Bader_charge_e": -1.11, "segregation_energy_eV": 0.01}}, {"form": "in place of Ni, 2.9 Å from the plane", "such_places_per_nm2": 5.88, "r²SCAN": {"site_without_the_guest": {"neighbours": "6 Si at a mean 2.34 Å and 5 Ni at a mean 2.79 Å", "Voronoi_volume_A3": 11.5}, "guest_to_neighbours_A": {"Si": [2.33, 2.35, 2.35, 2.41, 2.42, 2.43], "Ni": [2.67, 2.69, 2.71, 2.78, 3.2]}, "guest_Voronoi_volume_A3": 12.1, "largest_move_of_the_host_A": 0.11, "guest_Bader_charge_e": -1.04, "segregation_energy_eV": 0.13}}], "lowest_form": {"segregation_energy_eV": {"r²SCAN": -0.13, "PBEsol": -0.13, "RPBE": -0.1}, "agreement": "The methods agree on the sign. In r²SCAN, PBEsol and RPBE the boundary binds the guest. They span 0.03 eV, or 23% of the largest."}, "cohesion": {"method": "The cell is parted at a cut whose work is within 3% of the least that was found for the clean boundary, by 13 Å of vacuum, with a dipole correction, and relaxed. The change in the work of separation is the guest's energy on the faces less that in its lowest form at the boundary (Rice and Wang's measure), so a positive one strengthens it and a negative one embrittles it. This is ideal brittle parting, with no plasticity, and it matters only as far as the guest gathers there. r²SCAN relaxed 6 of the potential's forms on the faces.", "lab_check": "Too few measurements could be compared to pass or fail our changes to cohesion in conducting compounds. r²SCAN had the right sign for 0 of 2 guests that mechanical tests find to strengthen NiAl's boundaries, or for 2 of 2 with the guest left where the cut finds it. No other compound was checked.", "doubts": ["Some of these results are doubtful; see the notes after them."], "with_the_guest_in_its_lowest_form_on_or_just_under_either_face": {"form": "in place of Ni, 2.9 Å beneath the outermost plane of a face that ends in Ni and Si", "r²SCAN": {"site_without_the_guest": {"neighbours": "6 Si at a mean 2.35 Å and 5 Ni at a mean 2.73 Å", "Voronoi_volume_A3": 11.5}, "guest_to_neighbours_A": {"Si": [2.31, 2.36, 2.39, 2.4, 2.42, 2.45], "Ni": [2.67, 2.7, 2.72, 2.81, 2.94]}, "guest_Voronoi_volume_A3": 12.0, "largest_move_of_the_host_A": 0.13, "guest_Bader_charge_e": -1.01, "change_in_work_function_eV": 0.02, "segregation_energy_eV": 0.07}, "change_in_work_of_separation_eV_per_guest": {"r²SCAN": 0.2, "PBEsol": 0.18, "RPBE": 0.18}, "at_this_coverage": {"r²SCAN": {"J_m2": 0.05, "percent_of_the_clean_work": 1.5}}, "agreement": "The methods agree on the sign. In r²SCAN, PBEsol and RPBE it raises the work of separation of the boundary. They span 0.02 eV, or 10% of the largest."}, "with_the_guest_left_where_that_cut_finds_it": "That cut misses the guest, which stays 1.5 Å under a face.", "notes_on_the_results": {"doubts": ["So its faces are metastable, and the value of a guest that disturbs them is unsure by up to about 0.3 eV."]}}, "structure": {"about": "The lowest form at the boundary, relaxed in r²SCAN, in Å, from the guest outwards. The boundary is normal to z.", "cell": [[5.569, 6.108, 0.0], [-5.569, 6.108, 0.0], [0.0, 0.0, 25.082]], "atoms": "Ru 0.00 0.00 0.00; Si -1.51 -1.48 -0.99; Si 2.22 0.72 0.31; Si 1.41 -1.72 0.85; Si 1.31 0.10 -2.01; Si -0.54 2.27 -0.65; Si -1.38 1.33 1.68; Ni -2.12 -0.90 1.33; Ni 0.07 -0.15 2.69; Ni 0.77 2.25 1.30; Ni 0.74 -2.16 -1.50; Ni -2.08 0.86 -1.62; Si -0.60 -2.32 2.23; Ni 0.06 1.83 -2.91; Si -3.39 0.71 0.30; Ni 3.52 -0.86 1.31; Si -0.53 -3.86 -0.66; Ni -2.70 2.88 -0.05; Ni 3.53 0.84 -1.61; Si -0.54 -2.04 -3.41; Si 2.25 -0.80 3.22; Ni 2.87 2.89 -0.05; Si 1.32 1.61 3.54; Si -1.45 0.39 -3.82; Si 2.25 2.57 -2.37; Ni 0.72 -3.92 1.27; Ni -2.73 -1.32 -2.94; Ni 2.85 -1.30 -2.93; Ni 0.75 3.97 -1.46; Ni 0.75 -0.34 -4.27; Si 4.07 -1.45 -0.96; Si -0.60 3.77 2.26; Ni -2.04 0.93 4.02; Si 4.16 1.36 1.71; Si 1.36 4.42 0.85; Si -4.26 0.10 -2.01; Si -3.34 -0.79 3.23; Ni 0.74 -2.22 4.14; Si 2.25 -3.53 -2.38; Ni -2.75 3.04 2.59; Ni -2.74 -3.06 2.63; Si -0.54 -0.49 4.94; Ni 0.05 -4.29 -2.90; Si -0.54 4.08 -3.38; Si 1.33 1.93 -4.81; Ni 3.54 0.92 4.02; Ni -2.05 2.65 -4.32; Ni -5.55 0.00 -0.06; Si -1.47 -2.96 4.56; Si 4.12 0.40 -3.83; Si -1.48 3.15 4.55; Ni 0.73 3.89 4.16; Ni 0.06 1.74 5.49; Si 1.31 -4.51 3.52; Ni -2.05 -3.46 -4.32; Si 2.26 -1.74 -5.19; Si -0.53 -0.20 -6.18; Ni 0.06 -2.46 -5.70; Ni -2.72 -1.24 5.46; Ni 2.84 -1.24 5.45; Ni -2.72 0.53 -5.74; Si -3.31 -1.74 -5.20; Ni 2.85 0.53 -5.74; Si 2.25 1.02 5.94; Ni -4.82 -0.34 -4.27; Ni 0.07 5.96 2.61; Si 1.33 -4.17 -4.81; Ni 0.06 3.65 -5.68; Si -3.32 1.02 5.94; Ni 0.74 -0.40 6.87; Ni 0.06 -4.36 5.48; Si 1.33 -2.66 6.37; Si 5.04 -0.48 4.93; Si -1.44 2.23 -6.62; Ni 0.75 1.51 -7.07; Si 1.33 3.45 6.38; Ni -2.04 -1.62 -7.11; Si -1.45 -1.12 7.36; Ni -2.04 2.72 6.82; Si -1.44 -3.88 -6.62; Si -0.52 1.32 7.75; Ni -2.04 -3.39 6.83; Si 5.05 -0.20 -6.18; Ni 3.53 -1.62 -7.10; Si 1.34 -2.38 -7.63; Si 2.28 0.10 -7.99; Ni -4.83 -0.40 6.87; Ni 0.08 -0.64 -8.40; Ni 0.75 -4.60 -7.07; Si 4.11 -1.12 7.36; Si 1.33 3.73 -7.63; Si -3.29 0.10 -8.00; Ni 0.06 -2.52 8.29; Ni -2.72 0.60 8.24; Ni 2.85 0.60 8.24; Ni 0.06 3.58 8.29; Si -0.52 -4.79 7.75; Si -0.49 1.65 -9.03; Ni -2.73 2.33 -8.53; Ni 2.84 2.33 -8.54; Si 1.35 -0.82 9.17; Si 2.26 2.86 8.73; Si 2.26 -3.25 8.73; Si -1.43 -2.07 -9.33; Ni 0.75 1.44 9.66; Ni -2.04 -1.54 9.62; Ni 0.08 5.47 -8.41; Si -0.49 -4.46 -9.03; Si -4.22 -0.82 9.17; Ni -1.99 0.19 -9.93; Si -1.43 4.03 -9.33; Si -1.45 0.68 10.18; Ni 0.73 -2.71 -9.96; Ni 3.53 -1.54 9.62; Si 1.43 -0.53 -10.29; Ni 0.73 3.40 -9.96; Ni 3.58 0.19 -9.93; Ni 0.75 -4.67 9.65; Si -0.50 -2.95 10.55; Si 4.12 0.68 10.18; Si -0.50 3.15 10.55; Si -4.14 -0.53 -10.29; Ni 0.06 -0.73 11.09; Si 2.23 1.88 -10.85; Ni 0.09 1.04 -11.27; Si -3.34 1.88 -10.85; Ni -2.71 2.41 10.95; Ni 2.86 2.41 10.96; Ni -2.69 -2.01 -11.26; Si -0.56 -1.18 -11.68; Ni 2.88 -2.01 -11.26; Si 2.29 -1.41 11.58; Si 1.35 0.98 11.88; Si -3.28 -1.41 11.58; Ni 0.06 5.38 11.08; Ni 0.09 -5.06 -11.27; Si -1.36 2.52 -12.24; Si -4.21 0.98 11.88; Ni -2.05 0.34 12.51; Si -0.56 4.93 -11.68; Si -1.36 -3.59 -12.24; Ni 0.79 -2.87 12.48; Ni 0.79 3.24 12.48; Ni 3.52 0.34 12.51"}, "run_times": ["relaxations with the learned potential PET-MAD, which propose the guest's sites, 3 runs (96 to 144 atoms): 77 to 421 s each on 16 vCPUs (AMD EPYC).", "r²SCAN relaxation, 18 runs (96 to 144 atoms): 98 to 914 s each on 8 vCPUs (AMD EPYC, Intel Xeon).", "r²SCAN single point, with a search for lower electronic states, in the DFT code, 2 runs (96 atoms): 336 to 455 s each on 8 vCPUs (AMD EPYC).", "PBEsol stresses of the perfect crystal, for its lattice, in the DFT code (8 atoms): 54 s on 16 vCPUs (AMD EPYC).", "PBEsol single point, with a search for lower electronic states, in the DFT code, 2 runs (96 atoms): 165 to 250 s each on 8 vCPUs (AMD EPYC).", "RPBE stresses of the perfect crystal, for its lattice, in the DFT code (8 atoms): 49 s on 16 vCPUs (AMD EPYC).", "RPBE single point, with a search for lower electronic states, in the DFT code, 2 runs (96 atoms): 156 to 266 s each on 8 vCPUs (AMD EPYC).", "r²SCAN single point, with a search for lower electronic states, in the DFT code, 7 runs (144 atoms): 37 to 54 s each on one H200.", "r²SCAN single point, with a search for lower electronic states, in the DFT code, 2 runs (144 atoms): 42 to 55 s each on one H100.", "PBEsol single point, with a search for lower electronic states, in the DFT code, 4 runs (144 atoms): 24 to 34 s each on one H200.", "PBEsol single point, with a search for lower electronic states, in the DFT code (144 atoms): 23 s on one H100.", "RPBE single point, with a search for lower electronic states, in the DFT code, 4 runs (144 atoms): 17 to 36 s each on one H200.", "RPBE single point, with a search for lower electronic states, in the DFT code (144 atoms): 23 s on one H100.", "r²SCAN single point, with a search for lower electronic states, in the DFT code (144 atoms): 649 s on 16 vCPUs (AMD EPYC)."]}